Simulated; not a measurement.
{"formula": "ScAlO3", "space_group": "Pnma", "property": "relaxed structure and ground state", "method": {"name": "optB86b-vdW", "program": "VASP 6.6.1", "in_general": "The crystal is relaxed with density functional theory in VASP, a plane-wave PAW code, using optB86b-vdW, a nonlocal van der Waals functional, with spin. DFT starts from a learned potential's guess (PET-MAD or PET-OMat) where that lies near the starting structure, and from the starting structure too where the guess goes far. A few collinear magnetic orders are tried wherever a moment survives, and the relaxation keeps the starting symmetry unless such an order lowers it. All this is at 0 K, for perfectly ordered crystals, without zero-point energy, spin–orbit coupling or a Hubbard U. VASP gives the energies, forces and stresses, and our own optimiser moves the atoms and the cell, with the stress corrected for the finite cutoff."}, "values": {"volume_Å3_per_atom": 9.37, "density_g_per_cm3": 4.25, "formation_energy_eV_per_atom": -3.495, "band_gap_eV": 4.64, "least_direct_gap_eV": 4.81, "magnetic_order": "none"}, "structure": {"cell": {"a": 5.241, "b": 7.237, "c": 4.94}, "sites": [["Sc", "4c", 0.0698, 0.25, 0.4781], ["Al", "4a", 0, 0, 0], ["O", "4c", 0.4546, 0.25, 0.6224], ["O", "8d", 0.1942, 0.5624, 0.6906]], "relaxed_in": "optB86b-vdW", "starting_structure": "a measured one from the Crystallography Open Database", "before_relaxation": {"space_group": "Pnma", "cell": {"a": 5.231, "b": 7.2, "c": 4.936}, "sites": [["Sc", "4c", 0.0701, 0.25, 0.4794], ["Al", "4a", 0, 0, 0], ["O", "4c", 0.455, 0.25, 0.6201], ["O", "8d", 0.1941, 0.5611, 0.6909]]}}, "measured": ["Measured at 293 K: a = 5.231 Å, b = 7.200 Å and c = 4.936 Å (Yamanaka et al., Journal of Mineralogical and Petrological Sciences 95, 182, 2000; COD 1544886). The relaxed volume is 0.8% larger. In the measured cell, the relaxed fractional coordinates put every atom within 0.02 Å of its measured place."], "notes_on_the_results": {"notes": ["Relaxed ScAlO₃: space group Pnma, 20 atoms in the primitive cell, 9.37 Å³ per atom, 4.25 g/cm³", "Neighbours: Sc has 8 O at 2.06 to 2.58 Å [1 more O at 3.03 Å]. Al has 6 O (2 at 1.89, 2 at 1.91 and 2 at 1.92 Å) [AlO₆ octahedron]. O1 has 2 Al at 1.92 Å and 2 Sc at 2.06 and 2.14 Å. O2 has 2 Al at 1.89 and 1.91 Å (142° apart) and 3 Sc (1 at 2.11, 1 at 2.32 and 1 at 2.58 Å). The shortest Sc–Al distance is 2.89 Å, Sc–Sc 3.46 Å and Al–Al 3.60 Å.", "Formation energy: −3.495 eV per atom, from hcp Sc (space group P6_3/mmc), fcc Al (space group Fm-3m) and O₂ molecules.", "Magnetism: no moments survive from a start with parallel spins.", "Band gap (optB86b-vdW): 4.64 eV, indirect, from Γ to a point near k = (0, 0, 0.43). The least direct gap is 4.81 eV, at Γ. Here k is in the reciprocal axes of the conventional cell."]}, "run_times": {"this_calculation": ["VASP, optB86b-vdW single point, 2 runs (20 atoms): 61 s (24 k-points, spin-polarised, light settings) and 77 s (96 k-points) on 32 vCPUs.", "The learned potential PET-OMat, finite-difference Hessian to precondition DFT's relaxation (20 atoms): 10 s on 4 vCPUs (Intel Xeon).", "VASP, optB86b-vdW relaxation (20 atoms, 24 k-points, 3 steps): 1.7 min on 32 vCPUs (Intel Xeon).", "VASP, optB86b-vdW single point with band energies (20 atoms, 72 k-points, bands at 120 k-points): 2.6 min on 32 vCPUs (Intel Xeon).", "Together these used 3.5 vCPU-hours."]}}